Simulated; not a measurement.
{"formula": "Ba7Bi3N2", "space_group": "Cmmm", "property": "magnetic ground state among collinear orders", "method": {"name": "r²SCAN+rVV10", "program": "dft", "known_error": "On metals with no moment on V to Ni or in an f shell in our tests, it told rightly whether a magnet has a net moment or is an antiferromagnet in 4 of 7, gave moments to 7 of 18 that have no magnetic order, and made weak magnets' moments several times too large. Its competing phases and elements may have used any of our builds. Put on one zero, their energies agreed within 0.13 meV per atom in nine of ten, but about one magnetic run in fifty ended in another state."}, "notes": ["The moments are spins alone, and a site's is that within a sphere whose radius is about 0.4 of its atom's shortest bond.", "A label such as Ba4 counts that element's sites, in the structure's order.", "The values with spin–orbit coupling rest on a further run, with no atom moved and the spins started along c. All the others leave it out.", "r²SCAN+rVV10 can give a metal moments that are too large, or that the real one lacks, and can choose the wrong order."], "caution": "Some of these results are doubtful; see the notes after them.", "structure": {"cell": {"a": 5.639, "b": 28.334, "c": 5.165}, "sites": [["Ba", "2a", 0, 0, 0], ["Ba", "4i", 0, 0.2027, 0], ["Ba", "4i", 0, 0.3999, 0], ["Ba", "4j", 0, 0.1007, 0.5], ["Bi", "2c", 0.5, 0, 0.5], ["Bi", "4j", 0, 0.3122, 0.5], ["N", "4i", 0, 0.1013, 0]], "relaxed_in": "r²SCAN+rVV10", "starting_structure": "a calculated one from the Alexandria database"}, "values": {"magnetic_order": "antiferromagnetic", "kind_of_order_is_decided_in_this_method": false, "net_moment_μB_per_formula_unit": 0.0, "site_moments_μB": {"Ba4": [0.04, -0.04], "N": [0.39, -0.39]}, "with_spin_orbit": {"sizes_of_spin_moments_μB": {"N": 0.29}}, "without_it_on_the_same_k_points": {"sizes_of_spin_moments_μB": {"N": 0.35}}, "list_of_orders": [{"order": "spins opposed in none of the N–N pairs at 5.62 Å, all at 5.73 Å and all at 8.80 Å", "energy_meV_per_magnetic_atom": -0.4}, {"order": "spins opposed in none of the N–N pairs at 5.62 Å, all at 5.73 Å and none at 8.80 Å", "energy_meV_per_magnetic_atom": -0.2}, {"order": "parallel spins", "energy_meV_per_magnetic_atom": 0}, {"order": "the ground state's order (spins opposed in all of the N–N pairs at 5.62 Å, all at 5.73 Å and half at 8.80 Å)", "energy_meV_per_magnetic_atom": 0.1}]}, "ground_state": {"method": "r²SCAN+rVV10", "program": "dft", "energy_above_hull_meV_per_atom": 98}, "notes_on_the_results": {"notes": ["By their coarse meshes of k-points, the list's energies can be several meV off.", "The magnetic order is undecided, since the lowest states are too close to rank with confidence. One of them has a net moment of 0.9 μB per formula unit, and the values are for another. Spins are parallel out to 5.16 Å, and opposed in all of the N–N pairs at 5.64 Å and in all at 5.74 Å. The spins form (110) layers 1.1 to 4.4 Å apart, two up and two down.", "This is the lowest state found from 13 collinear starts. The list's distances and energies, per N, are from rougher runs with fewer k-points, on the structure relaxed from parallel spins. With the two compared states relaxed and with the full k-points, this state lies 0.8 meV per N below parallel spins. The order that is lowest in the list ends 0.6 meV per N above this one. The list leaves out further states, from +0.7 up."]}}